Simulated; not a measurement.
{"material": "Ba in Cu", "family": "solutes and stacking faults in copper", "design": {"metal": "Cu", "solute": "Ba"}, "subject": "A solute's effect on the intrinsic stacking fault of an fcc metal", "method": "The DFT code: r²SCAN with PAW at 420 eV and Gaussian smearing of 0.2 eV, extrapolated to none. Periodic stacks of six close-packed layers of four atoms, with and without an intrinsic fault, have their atoms relaxed in a fixed cell, on a mesh of 15×15×5 k-points, or 17×17×6 in Cu. A solute's volume comes from the stress in a cube of 108 atoms, which the learned potential PET-OMat relaxes first. It has 6×6×6 k-points, or 3×3×3 where a solute off centre leaves too little symmetry, which moved three solutes' volumes by 0.3 to 0.8 Å³. Solutes from Ti to Co, Nb to Ru and Ta to Os are given a starting spin. If PET-OMat finds that a rattle lowers any stack with the solute, all four start from its rattled minima. Those stacks, and the ones with spin in Ag or Au, have 11×11×4 k-points, or 13×13×5 in Cu. Those with Fe or Co have 9×9×3, which moved their unrelaxed slopes by under 0.2 mJ/m². They are also relaxed from four random fillings of that atom's d shell, and the lowest state counts.", "check_against_measurements": {"summary": "Six pure metals' faults were compared with the medians of electron microscopy's values (among them Cockayne 1971, Stobbs 1971, Jenkins 1972, Carter 1977, Mills 1989 and Balk 2001), and the ratio between two of them was about 30% off. Five solutes' slopes were 1.6 mJ/m² off for each at.%, against 2.7 for predicting no change: Sn in Ag (Ruff 1967), and in Cu, where ours were all steeper, Al (Carter 1977 and others), Mn (Phil. Mag. A 56, 161, 1987), Zn (Howie 1961) and Ge (J. Phys. Soc. Japan 18 Suppl. II, 118, 1963), the last two being single alloys of 8 to 10 at.% that we set against other studies' pure Cu. A sixth, Mg in Al (Kritzinger 1967), whose measured change is within its own error, was missed by 36. Those slopes took the pure metal as the zero. After tests in thicker stacks the third layer replaced it, and the same five are then 0.95 mJ/m² off, which is no fresh test. Differences between solutes were tested only within Cu, while nothing checks a solute in Au or the added volume.", "properties": {"slope of the stacking-fault energy": {"bar": "missed, with an error of 1.6 mJ/m² on five solutes in Cu and Ag, which is just at the bar and beats the 2.7 of predicting no change, though counting an imprecise measurement in Al would make both about 15, and the slope's zero has since been changed", "least_change_taken_as_resolved": "2.4 mJ/m² per at.%"}}}, "limits": "All is at 0 K. The solute takes the place of a metal atom and lies at random, so it doesn't gather at the fault, and whether it would dissolve or precipitate isn't tested. Each solute has six images of itself two bond lengths away in its layer, with their spins parallel. The third layer is the slope's zero, which leaves out whatever the solute does from afar, as by swelling the lattice. For six solutes in Cu, five of them picked since their third layer lay far from the pure metal's value, stacks of twelve layers gave slopes within 1.0 mJ/m² of these with their own farthest layer as the zero, and within 2.6 with the pure metal as the zero. All four slopes that were checked in Cu were 0.4 to 1.2 mJ/m² too negative, so the sign of a slope smaller than that is unsure. Lower states are sought only in the stacks with Fe or Co, from four other starts, which may miss one. Any other cell with spin starts from one state.", "values": [{"property": "volume that one dissolved atom adds", "value": 25.429, "unit": "Å³"}, {"property": "stacking-fault energy of the pure metal", "value": 51.074, "unit": "mJ/m²"}, {"property": "slope of the stacking-fault energy", "value": -7.205, "unit": "mJ/m² per at.%"}], "report": "Cu is fcc here, with a = 3.577 Å and a bulk modulus of 163 GPa.\nIn the grain, Ba (in place of one Cu, 12 neighbours at 2.75 Å and the next at 3.58) changes the volume by +25.43 Å³, or +222% of one Cu atom's. The learned potential PET-OMat relaxed that cell, and r²SCAN relaxed it further.\nAt 0 K, the intrinsic stacking fault of pure Cu costs 51.1 mJ/m². With Ba as a quarter of the first, second or third layer from the fault, it costs -20.2, 20.0 or 45.0. In so thin a stack the solute's images can shift all three alike, so the third is taken as the zero. A random solution has the first two's differences from it on both sides of the fault, so each at.% changes the fault's energy by -7.20 mJ/m².\nIn the learned potential PET-OMat a rattle lowers at least one of the stacks with Ba, so DFT relaxed all four from that potential's rattled minima. Ba ends 0.47 Å from the centre of its neighbours with no fault, and 0.45, 0.47 and 0.45 Å with one.", "cells": [{"cell": "clean grain", "dft_version": "0.2.0", "k_mesh": [6, 6, 6], "energy_eV": -716173.368090774, "stress_GPa": [[-0.0239, 0.0, -0.0], [0.0, -0.0239, -0.0], [-0.0, -0.0, -0.0239]], "total_site_moment_bohr_magnetons": 0.0, "start_made_by": "the ideal lattice", "start_angstrom": {"symbols": ["Cu", "Cu", "Cu", "Cu", "Cu", "Cu", "Cu", "Cu", "Cu", "Cu", "Cu", "Cu", "Cu", "Cu", "Cu", "Cu", "Cu", "Cu", "Cu", "Cu", "Cu", "Cu", "Cu", "Cu", "Cu", "Cu", "Cu", "Cu", "Cu", "Cu", "Cu", "Cu", "Cu", "Cu", "Cu", "Cu", "Cu", "Cu", "Cu", "Cu", "Cu", "Cu", "Cu", "Cu", "Cu", "Cu", "Cu", "Cu", "Cu", "Cu", "Cu", "Cu", "Cu", "Cu", "Cu", "Cu", "Cu", "Cu", "Cu", "Cu", "Cu", "Cu", "Cu", "Cu", "Cu", "Cu", "Cu", "Cu", "Cu", "Cu", "Cu", "Cu", "Cu", "Cu", "Cu", "Cu", "Cu", "Cu", "Cu", "Cu", "Cu", "Cu", "Cu", "Cu", "Cu", "Cu", "Cu", "Cu", "Cu", "Cu", "Cu", "Cu", "Cu", "Cu", "Cu", "Cu", "Cu", "Cu", "Cu", "Cu", "Cu", "Cu", "Cu", "Cu", "Cu", "Cu", "Cu", "Cu"], "cell": [[10.7304, 0.0, 0.0], [0.0, 10.7304, 0.0], [0.0, 0.0, 10.7304]], "positions": [[0.0, 0.0, 0.0], [0.0, 1.7884, 1.7884], [1.7884, 0.0, 1.7884], [1.7884, 1.7884, 0.0], [0.0, 0.0, 3.5768], [0.0, 1.7884, 5.3652], [1.7884, 0.0, 5.3652], [1.7884, 1.7884, 3.5768], [0.0, 0.0, 7.1536], [0.0, 1.7884, 8.942], [1.7884, 0.0, 8.942], [1.7884, 1.7884, 7.1536], [0.0, 3.5768, 0.0], [0.0, 5.3652, 1.7884], [1.7884, 3.5768, 1.7884], [1.7884, 5.3652, 0.0], [0.0, 3.5768, 3.5768], [0.0, 5.3652, 5.3652], [1.7884, 3.5768, 5.3652], [1.7884, 5.3652, 3.5768], [0.0, 3.5768, 7.1536], [0.0, 5.3652, 8.942], [1.7884, 3.5768, 8.942], [1.7884, 5.3652, 7.1536], [0.0, 7.1536, 0.0], [0.0, 8.942, 1.7884], [1.7884, 7.1536, 1.7884], [1.7884, 8.942, 0.0], [0.0, 7.1536, 3.5768], [0.0, 8.942, 5.3652], [1.7884, 7.1536, 5.3652], [1.7884, 8.942, 3.5768], [0.0, 7.1536, 7.1536], [0.0, 8.942, 8.942], [1.7884, 7.1536, 8.942], [1.7884, 8.942, 7.1536], [3.5768, 0.0, 0.0], [3.5768, 1.7884, 1.7884], [5.3652, 0.0, 1.7884], [5.3652, 1.7884, 0.0], [3.5768, 0.0, 3.5768], [3.5768, 1.7884, 5.3652], [5.3652, 0.0, 5.3652], [5.3652, 1.7884, 3.5768], [3.5768, 0.0, 7.1536], [3.5768, 1.7884, 8.942], [5.3652, 0.0, 8.942], [5.3652, 1.7884, 7.1536], [3.5768, 3.5768, 0.0], [3.5768, 5.3652, 1.7884], [5.3652, 3.5768, 1.7884], [5.3652, 5.3652, 0.0], [3.5768, 3.5768, 3.5768], [3.5768, 5.3652, 5.3652], [5.3652, 3.5768, 5.3652], [5.3652, 5.3652, 3.5768], [3.5768, 3.5768, 7.1536], [3.5768, 5.3652, 8.942], [5.3652, 3.5768, 8.942], [5.3652, 5.3652, 7.1536], [3.5768, 7.1536, 0.0], [3.5768, 8.942, 1.7884], [5.3652, 7.1536, 1.7884], [5.3652, 8.942, 0.0], [3.5768, 7.1536, 3.5768], [3.5768, 8.942, 5.3652], [5.3652, 7.1536, 5.3652], [5.3652, 8.942, 3.5768], [3.5768, 7.1536, 7.1536], [3.5768, 8.942, 8.942], [5.3652, 7.1536, 8.942], [5.3652, 8.942, 7.1536], [7.1536, 0.0, 0.0], [7.1536, 1.7884, 1.7884], [8.942, 0.0, 1.7884], [8.942, 1.7884, 0.0], [7.1536, 0.0, 3.5768], [7.1536, 1.7884, 5.3652], [8.942, 0.0, 5.3652], [8.942, 1.7884, 3.5768], [7.1536, 0.0, 7.1536], [7.1536, 1.7884, 8.942], [8.942, 0.0, 8.942], [8.942, 1.7884, 7.1536], [7.1536, 3.5768, 0.0], [7.1536, 5.3652, 1.7884], [8.942, 3.5768, 1.7884], [8.942, 5.3652, 0.0], [7.1536, 3.5768, 3.5768], [7.1536, 5.3652, 5.3652], [8.942, 3.5768, 5.3652], [8.942, 5.3652, 3.5768], [7.1536, 3.5768, 7.1536], [7.1536, 5.3652, 8.942], [8.942, 3.5768, 8.942], [8.942, 5.3652, 7.1536], [7.1536, 7.1536, 0.0], [7.1536, 8.942, 1.7884], [8.942, 7.1536, 1.7884], [8.942, 8.942, 0.0], [7.1536, 7.1536, 3.5768], [7.1536, 8.942, 5.3652], [8.942, 7.1536, 5.3652], [8.942, 8.942, 3.5768], [7.1536, 7.1536, 7.1536], [7.1536, 8.942, 8.942], [8.942, 7.1536, 8.942], [8.942, 8.942, 7.1536]]}, "relaxed_by_dft_angstrom": {"symbols": ["Cu", "Cu", "Cu", "Cu", "Cu", "Cu", "Cu", "Cu", "Cu", "Cu", "Cu", "Cu", "Cu", "Cu", "Cu", "Cu", "Cu", "Cu", "Cu", "Cu", "Cu", "Cu", "Cu", "Cu", "Cu", "Cu", "Cu", "Cu", "Cu", "Cu", "Cu", "Cu", "Cu", "Cu", "Cu", "Cu", "Cu", "Cu", "Cu", "Cu", "Cu", "Cu", "Cu", "Cu", "Cu", "Cu", "Cu", "Cu", "Cu", "Cu", "Cu", "Cu", "Cu", "Cu", "Cu", "Cu", "Cu", "Cu", "Cu", "Cu", "Cu", "Cu", "Cu", "Cu", "Cu", "Cu", "Cu", "Cu", "Cu", "Cu", "Cu", "Cu", "Cu", "Cu", "Cu", "Cu", "Cu", "Cu", "Cu", "Cu", "Cu", "Cu", "Cu", "Cu", "Cu", "Cu", "Cu", "Cu", "Cu", "Cu", "Cu", "Cu", "Cu", "Cu", "Cu", "Cu", "Cu", "Cu", "Cu", "Cu", "Cu", "Cu", "Cu", "Cu", "Cu", "Cu", "Cu", "Cu"], "cell": [[10.7304, 0.0, 0.0], [0.0, 10.7304, 0.0], [0.0, 0.0, 10.7304]], "positions": [[-0.0, -0.0, -0.0], [-0.0, 1.7884, 1.7884], [1.7884, -0.0, 1.7884], [1.7884, 1.7884, -0.0], [-0.0, -0.0, 3.5768], [-0.0, 1.7884, 5.3652], [1.7884, -0.0, 5.3652], [1.7884, 1.7884, 3.5768], [-0.0, -0.0, 7.1536], [-0.0, 1.7884, 8.942], [1.7884, -0.0, 8.942], [1.7884, 1.7884, 7.1536], [-0.0, 3.5768, -0.0], [-0.0, 5.3652, 1.7884], [1.7884, 3.5768, 1.7884], [1.7884, 5.3652, -0.0], [-0.0, 3.5768, 3.5768], [-0.0, 5.3652, 5.3652], [1.7884, 3.5768, 5.3652], [1.7884, 5.3652, 3.5768], [-0.0, 3.5768, 7.1536], [-0.0, 5.3652, 8.942], [1.7884, 3.5768, 8.942], [1.7884, 5.3652, 7.1536], [-0.0, 7.1536, -0.0], [-0.0, 8.942, 1.7884], [1.7884, 7.1536, 1.7884], [1.7884, 8.942, -0.0], [-0.0, 7.1536, 3.5768], [-0.0, 8.942, 5.3652], [1.7884, 7.1536, 5.3652], [1.7884, 8.942, 3.5768], [-0.0, 7.1536, 7.1536], [-0.0, 8.942, 8.942], [1.7884, 7.1536, 8.942], [1.7884, 8.942, 7.1536], [3.5768, -0.0, -0.0], [3.5768, 1.7884, 1.7884], [5.3652, -0.0, 1.7884], [5.3652, 1.7884, -0.0], [3.5768, -0.0, 3.5768], [3.5768, 1.7884, 5.3652], [5.3652, -0.0, 5.3652], [5.3652, 1.7884, 3.5768], [3.5768, -0.0, 7.1536], [3.5768, 1.7884, 8.942], [5.3652, -0.0, 8.942], [5.3652, 1.7884, 7.1536], [3.5768, 3.5768, -0.0], [3.5768, 5.3652, 1.7884], [5.3652, 3.5768, 1.7884], [5.3652, 5.3652, -0.0], [3.5768, 3.5768, 3.5768], [3.5768, 5.3652, 5.3652], [5.3652, 3.5768, 5.3652], [5.3652, 5.3652, 3.5768], [3.5768, 3.5768, 7.1536], [3.5768, 5.3652, 8.942], [5.3652, 3.5768, 8.942], [5.3652, 5.3652, 7.1536], [3.5768, 7.1536, -0.0], [3.5768, 8.942, 1.7884], [5.3652, 7.1536, 1.7884], [5.3652, 8.942, -0.0], [3.5768, 7.1536, 3.5768], [3.5768, 8.942, 5.3652], [5.3652, 7.1536, 5.3652], [5.3652, 8.942, 3.5768], [3.5768, 7.1536, 7.1536], [3.5768, 8.942, 8.942], [5.3652, 7.1536, 8.942], [5.3652, 8.942, 7.1536], [7.1536, -0.0, -0.0], [7.1536, 1.7884, 1.7884], [8.942, -0.0, 1.7884], [8.942, 1.7884, -0.0], [7.1536, -0.0, 3.5768], [7.1536, 1.7884, 5.3652], [8.942, -0.0, 5.3652], [8.942, 1.7884, 3.5768], [7.1536, -0.0, 7.1536], [7.1536, 1.7884, 8.942], [8.942, -0.0, 8.942], [8.942, 1.7884, 7.1536], [7.1536, 3.5768, -0.0], [7.1536, 5.3652, 1.7884], [8.942, 3.5768, 1.7884], [8.942, 5.3652, -0.0], [7.1536, 3.5768, 3.5768], [7.1536, 5.3652, 5.3652], [8.942, 3.5768, 5.3652], [8.942, 5.3652, 3.5768], [7.1536, 3.5768, 7.1536], [7.1536, 5.3652, 8.942], [8.942, 3.5768, 8.942], [8.942, 5.3652, 7.1536], [7.1536, 7.1536, -0.0], [7.1536, 8.942, 1.7884], [8.942, 7.1536, 1.7884], [8.942, 8.942, -0.0], [7.1536, 7.1536, 3.5768], [7.1536, 8.942, 5.3652], [8.942, 7.1536, 5.3652], [8.942, 8.942, 3.5768], [7.1536, 7.1536, 7.1536], [7.1536, 8.942, 8.942], [8.942, 7.1536, 8.942], [8.942, 8.942, 7.1536]]}}, {"cell": "grain with one Ba", "site": "in place of one Cu, 12 neighbours at 2.75 Å and the next at 3.58", "energy_from_the_grain_eV": 0.0, "k_mesh": [6, 6, 6], "energy_eV": -715502.4864796527, "stress_GPa": [[-3.3829, -0.0, -0.0], [-0.0, -3.3829, 0.0], [-0.0, 0.0, -3.3829]], "total_site_moment_bohr_magnetons": 0.0, "start_made_by": "relaxation in the learned potential PET-OMat", "start_angstrom": {"symbols": ["Ba", "Cu", "Cu", "Cu", "Cu", "Cu", "Cu", "Cu", "Cu", "Cu", "Cu", "Cu", "Cu", "Cu", "Cu", "Cu", "Cu", "Cu", "Cu", "Cu", "Cu", "Cu", "Cu", "Cu", "Cu", "Cu", "Cu", "Cu", "Cu", "Cu", "Cu", "Cu", "Cu", "Cu", "Cu", "Cu", "Cu", "Cu", "Cu", "Cu", "Cu", "Cu", "Cu", "Cu", "Cu", "Cu", "Cu", "Cu", "Cu", "Cu", "Cu", "Cu", "Cu", "Cu", "Cu", "Cu", "Cu", "Cu", "Cu", "Cu", "Cu", "Cu", "Cu", "Cu", "Cu", "Cu", "Cu", "Cu", "Cu", "Cu", "Cu", "Cu", "Cu", "Cu", "Cu", "Cu", "Cu", "Cu", "Cu", "Cu", "Cu", "Cu", "Cu", "Cu", "Cu", "Cu", "Cu", "Cu", "Cu", "Cu", "Cu", "Cu", "Cu", "Cu", "Cu", "Cu", "Cu", "Cu", "Cu", "Cu", "Cu", "Cu", "Cu", "Cu", "Cu", "Cu", "Cu", "Cu"], "cell": [[10.7304, 0.0, 0.0], [0.0, 10.7304, 0.0], [0.0, 0.0, 10.7304]], "positions": [[0.001141, 0.002503, 0.005775], [0.001141, 1.95324, 1.956512], [1.951879, 0.002503, 1.956512], [1.951879, 1.95324, 0.005775], [0.001141, 0.002503, 3.573595], [0.001141, 1.79284, 5.370975], [1.791478, 0.002503, 5.370975], [1.812766, 1.814128, 3.619006], [0.001141, 0.002503, 7.168355], [0.001141, 1.95324, 8.785438], [1.951879, 0.002503, 8.785438], [1.812766, 1.814128, 7.122944], [0.001141, 3.570323, 0.005775], [0.001141, 5.367703, 1.796112], [1.812766, 3.615734, 1.8174], [1.791478, 5.367703, 0.005775], [0.001141, 3.64416, 3.647431], [0.001141, 5.367703, 5.370975], [1.807687, 3.592031, 5.370975], [1.807687, 5.367703, 3.595303], [0.001141, 3.64416, 7.094519], [0.001141, 5.367703, 8.945838], [1.812766, 3.615734, 8.92455], [1.807687, 5.367703, 7.146647], [0.001141, 7.165083, 0.005775], [0.001141, 8.782166, 1.956512], [1.812766, 7.119672, 1.8174], [1.951879, 8.782166, 0.005775], [0.001141, 7.091247, 3.647431], [0.001141, 8.942567, 5.370975], [1.807687, 7.143375, 5.370975], [1.812766, 8.921278, 3.619006], [0.001141, 7.091247, 7.094519], [0.001141, 8.782166, 8.785438], [1.812766, 7.119672, 8.92455], [1.812766, 8.921278, 7.122944], [3.568961, 0.002503, 0.005775], [3.614372, 1.814128, 1.8174], [5.366341, 0.002503, 1.796112], [5.366341, 1.79284, 0.005775], [3.642798, 0.002503, 3.647431], [3.59067, 1.809048, 5.370975], [5.366341, 0.002503, 5.370975], [5.366341, 1.809048, 3.595303], [3.642798, 0.002503, 7.094519], [3.614372, 1.814128, 8.92455], [5.366341, 0.002503, 8.945838], [5.366341, 1.809048, 7.146647], [3.642798, 3.64416, 0.005775], [3.59067, 5.367703, 1.81232], [5.366341, 3.592031, 1.81232], [5.366341, 5.367703, 0.005775], [3.589991, 3.591353, 3.594625], [3.589417, 5.367703, 5.370975], [5.366341, 3.590779, 5.370975], [5.366341, 5.367703, 3.594051], [3.589991, 3.591353, 7.147325], [3.59067, 5.367703, 8.92963], [5.366341, 3.592031, 8.92963], [5.366341, 5.367703, 7.147899], [3.642798, 7.091247, 0.005775], [3.614372, 8.921278, 1.8174], [5.366341, 7.143375, 1.81232], [5.366341, 8.942567, 0.005775], [3.589991, 7.144054, 3.594625], [3.59067, 8.926358, 5.370975], [5.366341, 7.144627, 5.370975], [5.366341, 8.926358, 3.595303], [3.589991, 7.144054, 7.147325], [3.614372, 8.921278, 8.92455], [5.366341, 7.143375, 8.92963], [5.366341, 8.926358, 7.146647], [7.163721, 0.002503, 0.005775], [7.11831, 1.814128, 1.8174], [8.780804, 0.002503, 1.956512], [8.780804, 1.95324, 0.005775], [7.089885, 0.002503, 3.647431], [7.142013, 1.809048, 5.370975], [8.941205, 0.002503, 5.370975], [8.919917, 1.814128, 3.619006], [7.089885, 0.002503, 7.094519], [7.11831, 1.814128, 8.92455], [8.780804, 0.002503, 8.785438], [8.919917, 1.814128, 7.122944], [7.089885, 3.64416, 0.005775], [7.142013, 5.367703, 1.81232], [8.919917, 3.615734, 1.8174], [8.941205, 5.367703, 0.005775], [7.142692, 3.591353, 3.594625], [7.143266, 5.367703, 5.370975], [8.924996, 3.592031, 5.370975], [8.924996, 5.367703, 3.595303], [7.142692, 3.591353, 7.147325], [7.142013, 5.367703, 8.92963], [8.919917, 3.615734, 8.92455], [8.924996, 5.367703, 7.146647], [7.089885, 7.091247, 0.005775], [7.11831, 8.921278, 1.8174], [8.919917, 7.119672, 1.8174], [8.780804, 8.782166, 0.005775], [7.142692, 7.144054, 3.594625], [7.142013, 8.926358, 5.370975], [8.924996, 7.143375, 5.370975], [8.919917, 8.921278, 3.619006], [7.142692, 7.144054, 7.147325], [7.11831, 8.921278, 8.92455], [8.919917, 7.119672, 8.92455], [8.919917, 8.921278, 7.122944]]}, "relaxed_by_dft_angstrom": {"symbols": ["Ba", "Cu", "Cu", "Cu", "Cu", "Cu", "Cu", "Cu", "Cu", "Cu", "Cu", "Cu", "Cu", "Cu", "Cu", "Cu", "Cu", "Cu", "Cu", "Cu", "Cu", "Cu", "Cu", "Cu", "Cu", "Cu", "Cu", "Cu", "Cu", "Cu", "Cu", "Cu", "Cu", "Cu", "Cu", "Cu", "Cu", "Cu", "Cu", "Cu", "Cu", "Cu", "Cu", "Cu", "Cu", "Cu", "Cu", "Cu", "Cu", "Cu", "Cu", "Cu", "Cu", "Cu", "Cu", "Cu", "Cu", "Cu", "Cu", "Cu", "Cu", "Cu", "Cu", "Cu", "Cu", "Cu", "Cu", "Cu", "Cu", "Cu", "Cu", "Cu", "Cu", "Cu", "Cu", "Cu", "Cu", "Cu", "Cu", "Cu", "Cu", "Cu", "Cu", "Cu", "Cu", "Cu", "Cu", "Cu", "Cu", "Cu", "Cu", "Cu", "Cu", "Cu", "Cu", "Cu", "Cu", "Cu", "Cu", "Cu", "Cu", "Cu", "Cu", "Cu", "Cu", "Cu", "Cu", "Cu"], "cell": [[10.7304, 0.0, 0.0], [0.0, 10.7304, 0.0], [0.0, 0.0, 10.7304]], "positions": [[0.001141, 0.002503, 0.005775], [0.001141, 1.947321, 1.950593], [1.945959, 0.002503, 1.950593], [1.945959, 1.947321, 0.005775], [0.001141, 0.002503, 3.581271], [0.001141, 1.793152, 5.370975], [1.791791, 0.002503, 5.370975], [1.812243, 1.813604, 3.617237], [0.001141, 0.002503, 7.160679], [0.001141, 1.947321, 8.791357], [1.945959, 0.002503, 8.791357], [1.812243, 1.813604, 7.124713], [0.001141, 3.577999, 0.005775], [0.001141, 5.367703, 1.796424], [1.812243, 3.613966, 1.816876], [1.791791, 5.367703, 0.005775], [0.001141, 3.640971, 3.644243], [0.001141, 5.367703, 5.370975], [1.806881, 3.592425, 5.370975], [1.806881, 5.367703, 3.595697], [0.001141, 3.640971, 7.097707], [0.001141, 5.367703, 8.945526], [1.812243, 3.613966, 8.925074], [1.806881, 5.367703, 7.146253], [0.001141, 7.157408, 0.005775], [0.001141, 8.788085, 1.950593], [1.812243, 7.121441, 1.816876], [1.945959, 8.788085, 0.005775], [0.001141, 7.094436, 3.644243], [0.001141, 8.942254, 5.370975], [1.806881, 7.142981, 5.370975], [1.812243, 8.921802, 3.617237], [0.001141, 7.094436, 7.097707], [0.001141, 8.788085, 8.791357], [1.812243, 7.121441, 8.925074], [1.812243, 8.921802, 7.124713], [3.576637, 0.002503, 0.005775], [3.612604, 1.813604, 1.816876], [5.366341, 0.002503, 1.796424], [5.366341, 1.793152, 0.005775], [3.639609, 0.002503, 3.644243], [3.591063, 1.808243, 5.370975], [5.366341, 0.002503, 5.370975], [5.366341, 1.808243, 3.595697], [3.639609, 0.002503, 7.097707], [3.612604, 1.813604, 8.925074], [5.366341, 0.002503, 8.945526], [5.366341, 1.808243, 7.146253], [3.639609, 3.640971, 0.005775], [3.591063, 5.367703, 1.811515], [5.366341, 3.592425, 1.811515], [5.366341, 5.367703, 0.005775], [3.589892, 3.591254, 3.594526], [3.589516, 5.367703, 5.370975], [5.366341, 3.590878, 5.370975], [5.366341, 5.367703, 3.59415], [3.589892, 3.591254, 7.147424], [3.591063, 5.367703, 8.930435], [5.366341, 3.592425, 8.930435], [5.366341, 5.367703, 7.1478], [3.639609, 7.094436, 0.005775], [3.612604, 8.921802, 1.816876], [5.366341, 7.142981, 1.811515], [5.366341, 8.942254, 0.005775], [3.589892, 7.144152, 3.594526], [3.591063, 8.927164, 5.370975], [5.366341, 7.144529, 5.370975], [5.366341, 8.927164, 3.595697], [3.589892, 7.144152, 7.147424], [3.612604, 8.921802, 8.925074], [5.366341, 7.142981, 8.930435], [5.366341, 8.927164, 7.146253], [7.156046, 0.002503, 0.005775], [7.120079, 1.813604, 1.816876], [8.786724, 0.002503, 1.950593], [8.786724, 1.947321, 0.005775], [7.093074, 0.002503, 3.644243], [7.141619, 1.808243, 5.370975], [8.940892, 0.002503, 5.370975], [8.92044, 1.813604, 3.617237], [7.093074, 0.002503, 7.097707], [7.120079, 1.813604, 8.925074], [8.786724, 0.002503, 8.791357], [8.92044, 1.813604, 7.124713], [7.093074, 3.640971, 0.005775], [7.141619, 5.367703, 1.811515], [8.92044, 3.613966, 1.816876], [8.940892, 5.367703, 0.005775], [7.14279, 3.591254, 3.594526], [7.143167, 5.367703, 5.370975], [8.925802, 3.592425, 5.370975], [8.925802, 5.367703, 3.595697], [7.14279, 3.591254, 7.147424], [7.141619, 5.367703, 8.930435], [8.92044, 3.613966, 8.925074], [8.925802, 5.367703, 7.146253], [7.093074, 7.094436, 0.005775], [7.120079, 8.921802, 1.816876], [8.92044, 7.121441, 1.816876], [8.786724, 8.788085, 0.005775], [7.14279, 7.144152, 3.594526], [7.141619, 8.927164, 5.370975], [8.925802, 7.142981, 5.370975], [8.92044, 8.921802, 3.617237], [7.14279, 7.144152, 7.147424], [7.120079, 8.921802, 8.925074], [8.92044, 7.121441, 8.925074], [8.92044, 8.921802, 7.124713]]}}, {"cell": "close-packed stack, pure, with no fault", "dft_version": "0.2.0", "k_mesh": [17, 17, 6], "energy_eV": -159149.63501118048, "stress_GPa": [[0.0188, -0.0, 0.0], [-0.0, 0.0188, -0.0], [0.0, -0.0, -0.026]], "total_site_moment_bohr_magnetons": 0.0, "start_made_by": "the ideal lattice", "start_angstrom": {"symbols": ["Cu", "Cu", "Cu", "Cu", "Cu", "Cu", "Cu", "Cu", "Cu", "Cu", "Cu", "Cu", "Cu", "Cu", "Cu", "Cu", "Cu", "Cu", "Cu", "Cu", "Cu", "Cu", "Cu", "Cu"], "cell": [[5.058642, -0.0, 0.0], [2.529321, 4.380912, 0.0], [0.0, -0.0, 12.391091]], "positions": [[0.0, 0.0, 0.0], [1.26466, 2.190456, 0.0], [2.529321, -0.0, 0.0], [3.793981, 2.190456, 0.0], [1.26466, 0.730152, 2.065182], [2.529321, 2.920608, 2.065182], [3.793981, 0.730152, 2.065182], [5.058642, 2.920608, 2.065182], [2.529321, 1.460304, 4.130364], [3.793981, 3.65076, 4.130364], [5.058642, 1.460304, 4.130364], [6.323302, 3.65076, 4.130364], [3.793981, 2.190456, 6.195546], [2.529321, -0.0, 6.195546], [1.26466, 2.190456, 6.195546], [0.0, -0.0, 6.195546], [5.058642, 2.920608, 8.260728], [3.793981, 0.730152, 8.260728], [2.529321, 2.920608, 8.260728], [1.26466, 0.730152, 8.260728], [6.323302, 3.65076, 10.32591], [5.058642, 1.460304, 10.32591], [3.793981, 3.65076, 10.32591], [2.529321, 1.460304, 10.32591]]}, "relaxed_by_dft_angstrom": {"symbols": ["Cu", "Cu", "Cu", "Cu", "Cu", "Cu", "Cu", "Cu", "Cu", "Cu", "Cu", "Cu", "Cu", "Cu", "Cu", "Cu", "Cu", "Cu", "Cu", "Cu", "Cu", "Cu", "Cu", "Cu"], "cell": [[5.058642, 0.0, 0.0], [2.529321, 4.380912, 0.0], [0.0, 0.0, 12.391091]], "positions": [[-0.0, -0.0, 0.0], [1.26466, 2.190456, 0.0], [2.529321, -0.0, 0.0], [3.793981, 2.190456, 0.0], [1.26466, 0.730152, 2.065182], [2.529321, 2.920608, 2.065182], [3.793981, 0.730152, 2.065182], [5.058642, 2.920608, 2.065182], [2.529321, 1.460304, 4.130364], [3.793981, 3.65076, 4.130364], [5.058642, 1.460304, 4.130364], [6.323302, 3.65076, 4.130364], [3.793981, 2.190456, 6.195546], [2.529321, -0.0, 6.195546], [1.26466, 2.190456, 6.195546], [-0.0, -0.0, 6.195546], [5.058642, 2.920608, 8.260728], [3.793981, 0.730152, 8.260728], [2.529321, 2.920608, 8.260728], [1.26466, 0.730152, 8.260728], [6.323302, 3.65076, 10.32591], [5.058642, 1.460304, 10.32591], [3.793981, 3.65076, 10.32591], [2.529321, 1.460304, 10.32591]]}}, {"cell": "close-packed stack, pure, with a fault", "dft_version": "0.2.0", "k_mesh": [17, 17, 6], "energy_eV": -159149.56436518327, "stress_GPa": [[0.0863, -0.001, 0.0045], [-0.001, 0.0851, -0.0026], [0.0045, -0.0026, -0.3107]], "total_site_moment_bohr_magnetons": 0.0, "start_made_by": "the ideal lattice", "start_angstrom": {"symbols": ["Cu", "Cu", "Cu", "Cu", "Cu", "Cu", "Cu", "Cu", "Cu", "Cu", "Cu", "Cu", "Cu", "Cu", "Cu", "Cu", "Cu", "Cu", "Cu", "Cu", "Cu", "Cu", "Cu", "Cu"], "cell": [[5.058642, -0.0, 0.0], [2.529321, 4.380912, 0.0], [-1.26466, 0.730152, 12.391091]], "positions": [[0.0, 0.0, 0.0], [1.26466, 2.190456, 0.0], [2.529321, -0.0, 0.0], [3.793981, 2.190456, 0.0], [1.26466, 0.730152, 2.065182], [2.529321, 2.920608, 2.065182], [3.793981, 0.730152, 2.065182], [5.058642, 2.920608, 2.065182], [2.529321, 1.460304, 4.130364], [3.793981, 3.65076, 4.130364], [5.058642, 1.460304, 4.130364], [6.323302, 3.65076, 4.130364], [3.793981, 2.190456, 6.195546], [5.058642, 4.380912, 6.195546], [1.26466, 2.190456, 6.195546], [2.529321, 4.380912, 6.195546], [5.058642, 2.920608, 8.260728], [3.793981, 0.730152, 8.260728], [2.529321, 2.920608, 8.260728], [1.26466, 0.730152, 8.260728], [1.26466, 3.65076, 10.32591], [0.0, 1.460304, 10.32591], [3.793981, 3.65076, 10.32591], [2.529321, 1.460304, 10.32591]]}, "relaxed_by_dft_angstrom": {"symbols": ["Cu", "Cu", "Cu", "Cu", "Cu", "Cu", "Cu", "Cu", "Cu", "Cu", "Cu", "Cu", "Cu", "Cu", "Cu", "Cu", "Cu", "Cu", "Cu", "Cu", "Cu", "Cu", "Cu", "Cu"], "cell": [[5.058642, 0.0, 0.0], [2.529321, 4.380912, 0.0], [-1.26466, 0.730152, 12.391091]], "positions": [[2.9e-05, -1.7e-05, 0.003569], [1.264689, 2.190439, 0.003569], [2.52935, -1.7e-05, 0.003569], [3.79401, 2.190439, 0.003569], [1.264682, 0.730139, 2.069665], [2.529342, 2.920595, 2.069665], [3.794003, 0.730139, 2.069665], [5.058663, 2.920595, 2.069665], [2.52933, 1.460299, 4.131481], [3.793991, 3.650755, 4.131481], [5.058651, 1.460299, 4.131481], [6.323312, 3.650755, 4.131481], [3.793972, 2.190461, 6.194429], [5.058632, 4.380917, 6.194429], [1.264651, 2.190461, 6.194429], [2.529311, 4.380917, 6.194429], [5.05862, 2.920621, 8.256245], [3.79396, 0.730165, 8.256245], [2.529299, 2.920621, 8.256245], [1.264639, 0.730165, 8.256245], [1.264631, 3.650777, 10.322341], [-2.9e-05, 1.460321, 10.322341], [3.793952, 3.650777, 10.322341], [2.529292, 1.460321, 10.322341]]}}, {"cell": "close-packed stack, one Ba, with no fault", "k_mesh": [13, 13, 5], "energy_eV": -158478.73747833696, "stress_GPa": [[0.159, 0.0, -0.0], [0.0, 0.159, -0.0], [-0.0, -0.0, -5.8131]], "total_site_moment_bohr_magnetons": 0.0, "start_made_by": "relaxation in the learned potential PET-OMat", "start_angstrom": {"symbols": ["Ba", "Cu", "Cu", "Cu", "Cu", "Cu", "Cu", "Cu", "Cu", "Cu", "Cu", "Cu", "Cu", "Cu", "Cu", "Cu", "Cu", "Cu", "Cu", "Cu", "Cu", "Cu", "Cu", "Cu"], "cell": [[5.209963, 0.0, 0.0], [2.604981, 4.51196, 0.0], [0.0, 0.0, 12.76175]], "positions": [[-0.012623, -0.014483, -0.34258], [1.298532, 2.236494, 0.351873], [2.592359, -0.004478, 0.351873], [3.886185, 2.236494, 0.351873], [1.300183, 0.743466, 2.395543], [2.592358, 2.981579, 2.395543], [3.884534, 0.743466, 2.395543], [5.19734, 2.99349, 2.315626], [2.592359, 1.489504, 4.369364], [3.900013, 3.742502, 4.350654], [5.19734, 1.495467, 4.350654], [6.494666, 3.742502, 4.350654], [3.878882, 2.232278, 6.322334], [2.592359, 0.003954, 6.322334], [1.305835, 2.232278, 6.322334], [-0.012623, -0.014483, 6.35701], [5.19734, 2.99349, 8.19552], [3.863719, 0.755483, 8.347259], [2.592358, 2.957544, 8.347259], [1.320998, 0.755483, 8.347259], [6.406008, 3.691315, 10.194224], [5.19734, 1.59784, 10.194224], [3.988672, 3.691315, 10.194224], [2.592359, 1.489504, 10.703279]]}, "relaxed_by_dft_angstrom": {"symbols": ["Ba", "Cu", "Cu", "Cu", "Cu", "Cu", "Cu", "Cu", "Cu", "Cu", "Cu", "Cu", "Cu", "Cu", "Cu", "Cu", "Cu", "Cu", "Cu", "Cu", "Cu", "Cu", "Cu", "Cu"], "cell": [[5.209963, 0.0, 0.0], [2.604981, 4.51196, 0.0], [0.0, 0.0, 12.76175]], "positions": [[-0.012623, -0.014483, -0.338794], [1.302247, 2.234349, 0.340887], [2.592359, -0.000188, 0.340887], [3.882469, 2.234349, 0.340887], [1.305234, 0.746382, 2.396745], [2.592358, 2.975746, 2.396745], [3.879483, 0.746382, 2.396745], [5.19734, 2.99349, 2.305006], [2.592359, 1.489504, 4.375697], [3.902375, 3.741138, 4.347213], [5.19734, 1.498194, 4.347213], [6.492304, 3.741138, 4.347213], [3.881052, 2.233531, 6.327805], [2.592359, 0.001449, 6.327805], [1.303665, 2.233531, 6.327805], [-0.012623, -0.014483, 6.357976], [5.19734, 2.99349, 8.206996], [3.865064, 0.754707, 8.355477], [2.592358, 2.959096, 8.355477], [1.319654, 0.754707, 8.355477], [6.409078, 3.693088, 10.207141], [5.19734, 1.594295, 10.207141], [3.985601, 3.693088, 10.207141], [2.592359, 1.489504, 10.651194]]}}, {"cell": "close-packed stack, one Ba in layer 1 from a fault", "k_mesh": [13, 13, 5], "energy_eV": -158478.7670817664, "stress_GPa": [[0.1889, 0.0266, 0.0871], [0.0266, 0.2195, -0.0503], [0.0871, -0.0503, -5.1191]], "total_site_moment_bohr_magnetons": 0.0, "start_made_by": "relaxation in the learned potential PET-OMat", "start_angstrom": {"symbols": ["Ba", "Cu", "Cu", "Cu", "Cu", "Cu", "Cu", "Cu", "Cu", "Cu", "Cu", "Cu", "Cu", "Cu", "Cu", "Cu", "Cu", "Cu", "Cu", "Cu", "Cu", "Cu", "Cu", "Cu"], "cell": [[5.209963, 0.0, 0.0], [2.604981, 4.51196, 0.0], [-1.302491, 0.751993, 12.76175]], "positions": [[-0.008269, 0.013438, 0.337506], [1.290556, 2.271534, -0.350996], [2.597092, 0.011415, -0.344362], [3.901144, 2.2701, -0.344362], [1.393956, 0.814901, 2.563299], [2.603737, 2.910303, 2.563299], [3.808748, 0.817655, 2.565495], [5.205745, 3.019072, 2.055559], [2.594821, 1.518516, 4.568348], [3.929703, 3.755795, 4.417887], [5.204541, 1.555114, 4.407925], [6.472967, 3.752094, 4.407925], [3.921087, 2.274492, 6.439017], [5.208241, 4.503908, 6.439017], [1.273063, 2.281633, 6.445865], [2.590677, 4.528881, 6.393375], [5.188957, 3.028764, 8.417629], [3.900764, 0.76453, 8.421371], [2.60549, 3.031795, 8.390894], [1.289617, 0.752636, 8.390894], [1.297383, 3.755548, 10.37749], [0.008775, 1.523613, 10.37749], [3.895297, 3.775659, 10.425861], [2.577767, 1.528362, 10.371941]]}, "relaxed_by_dft_angstrom": {"symbols": ["Ba", "Cu", "Cu", "Cu", "Cu", "Cu", "Cu", "Cu", "Cu", "Cu", "Cu", "Cu", "Cu", "Cu", "Cu", "Cu", "Cu", "Cu", "Cu", "Cu", "Cu", "Cu", "Cu", "Cu"], "cell": [[5.209963, 0.0, 0.0], [2.604981, 4.51196, 0.0], [-1.302491, 0.751993, 12.76175]], "positions": [[-0.016998, 0.018477, 0.327713], [1.28971, 2.272022, -0.329327], [2.588878, 0.014201, -0.322504], [3.894625, 2.27582, -0.322504], [1.396547, 0.810985, 2.540935], [2.608423, 2.910017, 2.540935], [3.816797, 0.813008, 2.555861], [5.207942, 3.017804, 2.09591], [2.596851, 1.517344, 4.554381], [3.930541, 3.755311, 4.405075], [5.209816, 1.552716, 4.39622], [6.477682, 3.748724, 4.39622], [3.920865, 2.272684, 6.433117], [5.209696, 4.505004, 6.433117], [1.275665, 2.280131, 6.440392], [2.589819, 4.529377, 6.390101], [5.187221, 3.029766, 8.416828], [3.898609, 0.765773, 8.430949], [2.607238, 3.032058, 8.391315], [1.290263, 0.750992, 8.391315], [1.29582, 3.74512, 10.378718], [0.017025, 1.530181, 10.378718], [3.892768, 3.777119, 10.438116], [2.566054, 1.535124, 10.376769]]}}, {"cell": "close-packed stack, one Ba in layer 2 from a fault", "k_mesh": [13, 13, 5], "energy_eV": -158478.70808073215, "stress_GPa": [[0.1179, -0.0146, -0.0277], [-0.0146, 0.101, 0.016], [-0.0277, 0.016, -5.3499]], "total_site_moment_bohr_magnetons": 0.0, "start_made_by": "relaxation in the learned potential PET-OMat", "start_angstrom": {"symbols": ["Cu", "Cu", "Cu", "Cu", "Ba", "Cu", "Cu", "Cu", "Cu", "Cu", "Cu", "Cu", "Cu", "Cu", "Cu", "Cu", "Cu", "Cu", "Cu", "Cu", "Cu", "Cu", "Cu", "Cu"], "cell": [[5.209963, 0.0, 0.0], [2.604981, 4.51196, 0.0], [-1.302491, 0.751993, 12.76175]], "positions": [[-0.132063, -0.049707, -0.411884], [1.260652, 2.362546, -0.411884], [2.656052, -0.051257, -0.45762], [3.879143, 2.250564, 0.066796], [1.322093, 0.718904, 1.794247], [2.614444, 2.980738, 2.477], [3.922105, 0.740439, 2.467367], [5.208431, 2.968421, 2.467367], [2.618952, 1.490624, 4.524227], [3.907175, 3.721892, 4.524227], [5.19235, 1.492383, 4.518059], [6.507574, 3.741012, 4.434074], [3.90422, 2.236086, 6.51506], [5.208815, 4.490851, 6.477639], [1.290125, 2.247156, 6.465156], [2.587585, 4.494423, 6.465156], [5.2031, 2.996883, 8.469622], [3.89479, 0.730824, 8.469622], [2.5811, 2.999989, 8.432957], [1.282004, 0.74205, 8.456925], [1.329476, 3.722614, 10.446742], [-0.03154, 1.500424, 10.459453], [3.843159, 3.722304, 10.416782], [2.586587, 1.545856, 10.416782]]}, "relaxed_by_dft_angstrom": {"symbols": ["Cu", "Cu", "Cu", "Cu", "Ba", "Cu", "Cu", "Cu", "Cu", "Cu", "Cu", "Cu", "Cu", "Cu", "Cu", "Cu", "Cu", "Cu", "Cu", "Cu", "Cu", "Cu", "Cu", "Cu"], "cell": [[5.209963, 0.0, 0.0], [2.604981, 4.51196, 0.0], [-1.302491, 0.751993, 12.76175]], "positions": [[-0.127976, -0.049983, -0.394789], [1.262935, 2.359145, -0.394789], [2.655758, -0.051088, -0.438238], [3.87984, 2.250162, -0.001934], [1.321857, 0.719041, 1.792523], [2.61225, 2.982005, 2.459022], [3.921565, 0.745977, 2.457452], [5.203365, 2.966119, 2.457452], [2.624372, 1.49578, 4.521021], [3.90542, 3.714619, 4.521021], [5.18667, 1.495663, 4.519629], [6.507193, 3.741232, 4.426884], [3.903234, 2.236655, 6.521379], [5.208516, 4.491023, 6.47324], [1.291434, 2.248795, 6.462812], [2.58682, 4.49247, 6.462812], [5.204166, 2.998015, 8.475041], [3.894343, 0.729335, 8.475041], [2.581491, 2.999763, 8.437746], [1.283529, 0.741169, 8.461245], [1.32846, 3.723201, 10.456497], [-0.030312, 1.499715, 10.472901], [3.844657, 3.72299, 10.429952], [2.586741, 1.544216, 10.429952]]}}, {"cell": "close-packed stack, one Ba in layer 3 from a fault", "k_mesh": [13, 13, 5], "energy_eV": -158478.6715146875, "stress_GPa": [[0.2216, 0.0304, 0.089], [0.0304, 0.2567, -0.0514], [0.089, -0.0514, -5.3382]], "total_site_moment_bohr_magnetons": 0.0, "start_made_by": "relaxation in the learned potential PET-OMat", "start_angstrom": {"symbols": ["Cu", "Cu", "Cu", "Cu", "Cu", "Cu", "Cu", "Cu", "Ba", "Cu", "Cu", "Cu", "Cu", "Cu", "Cu", "Cu", "Cu", "Cu", "Cu", "Cu", "Cu", "Cu", "Cu", "Cu"], "cell": [[5.209963, 0.0, 0.0], [2.604981, 4.51196, 0.0], [-1.302491, 0.751993, 12.76175]], "positions": [[0.003085, 0.0176, -0.322709], [1.285176, 2.285358, -0.171723], [2.613985, -0.014641, -0.1654], [3.941438, 2.284575, -0.1654], [1.213572, 0.713719, 1.682945], [2.610453, 3.133188, 1.682945], [4.00824, 0.713197, 1.690273], [5.215048, 3.024419, 2.184367], [2.602809, 1.524622, 3.910385], [3.921042, 3.771513, 4.573504], [5.209462, 1.5308, 4.570139], [6.505767, 3.776066, 4.570139], [3.928196, 2.280651, 6.628302], [5.215744, 4.510749, 6.628302], [1.289303, 2.282975, 6.627442], [2.608535, 4.529289, 6.53627], [5.210718, 3.026918, 8.621305], [3.921706, 0.763157, 8.579808], [2.612954, 3.035934, 8.571143], [1.299047, 0.76018, 8.571143], [1.316903, 3.754098, 10.564705], [0.029073, 1.523511, 10.564705], [3.9085, 3.778754, 10.585053], [2.591672, 1.531052, 10.553821]]}, "relaxed_by_dft_angstrom": {"symbols": ["Cu", "Cu", "Cu", "Cu", "Cu", "Cu", "Cu", "Cu", "Ba", "Cu", "Cu", "Cu", "Cu", "Cu", "Cu", "Cu", "Cu", "Cu", "Cu", "Cu", "Cu", "Cu", "Cu", "Cu"], "cell": [[5.209963, 0.0, 0.0], [2.604981, 4.51196, 0.0], [-1.302491, 0.751993, 12.76175]], "positions": [[0.002117, 0.018159, -0.308088], [1.28449, 2.285754, -0.160304], [2.608519, -0.010761, -0.156105], [3.935345, 2.287369, -0.156105], [1.210561, 0.717739, 1.704187], [2.605466, 3.133786, 1.704187], [4.001148, 0.717291, 1.699491], [5.211693, 3.026356, 2.130623], [2.610096, 1.520415, 3.912148], [3.926818, 3.768179, 4.559378], [5.217215, 1.531909, 4.556497], [6.508682, 3.768797, 4.556497], [3.936382, 2.283079, 6.625814], [5.217733, 4.502445, 6.625814], [1.285585, 2.285122, 6.628047], [2.61049, 4.528161, 6.528917], [5.211205, 3.026637, 8.625615], [3.921595, 0.76322, 8.575277], [2.6141, 3.036571, 8.567854], [1.299068, 0.758869, 8.567854], [1.31673, 3.756475, 10.568337], [0.026928, 1.522473, 10.568337], [3.908141, 3.778961, 10.589759], [2.592321, 1.530677, 10.557433]]}}], "run_times": ["r²SCAN equation of state in the DFT code (1 atoms): 16 s on 16 vCPUs (Intel Xeon).", "vibrations with the learned potential PET-OMat (108 atoms): 66 s on 16 vCPUs (Intel Xeon).", "search for sites, and vibrations, with the learned potential PET-OMat (108 atoms): 143 s on 16 vCPUs (AMD EPYC).", "r²SCAN relaxation, 7 runs (24 to 108 atoms): 39 to 911 s each on 16 vCPUs (AMD EPYC, Intel Xeon).", "r²SCAN relaxation (24 atoms): 69 s on 60 vCPUs (AMD EPYC).", "search for states of lower symmetry with the learned potential PET-OMat (24 atoms): 40 s on 16 vCPUs (AMD EPYC)."]}